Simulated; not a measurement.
{"fragment": "Mo(acac)2", "formula": "MoC10H14O4", "abbreviations": {"acac": "acetylacetonate, C5H7O2"}, "face": "Mo(321)", "about": "Part of a network of reactions for the thermal atomic layer deposition of Mo on itself. The slab was cut from the crystal at rev-vdW-DF2's lattice (a = 3.149 Å), and is 8.2 Å thick, with its lowest 45% of atoms held. It has narrow (110) terraces, between close-packed steps. In rev-vdW-DF2's tests of this slab with Cl, CO and an adatom, a finer k-mesh than the energies' moved an energy of adsorption by up to 0.02 eV (0.9%), a wider cell (where the site was the same) by 0.010 eV (0.5%), and more held layers by 0.007 eV (0.4%), where the percentages are of those energies' mean size.", "method": "Plane-wave PAW DFT. rev-vdW-DF2 made the structures and vibrations, from starts that learned potentials proposed, and r²SCAN+rVV10, optB88-vdW and RPBE are single points on those structures. optB88-vdW is close kin to rev-vdW-DF2, so their agreement shows little, and RPBE has no dispersion, so it binds large fragments too weakly. A star marks what is adsorbed. Each fragment is alone in its cell on a clean face, where a film that grows is crowded and rough. Energies are electronic, with no zero-point energy unless they say so. The slab is Mo99, with its lowest 45 atoms held, in a cell of 1.67 nm² by 25 Å, with a dipole correction. Its k-mesh is 2×2 shifted for structures and 2×2 shifted for energies, which are extrapolated from a Gaussian smearing of 0.2 eV. Each energy had a search for lower electronic states. rev-vdW-DF2's also tested for a magnet, and the other methods have spin only where it found one. Free molecules and solids were relaxed in rev-vdW-DF2 too, in cells and meshes of their own, and each method has one cutoff for them and the slab. Atoms count as bonded within 1.22 times the sum of their covalent radii plus 0.1 Å, and hollows of different stacking aren't told apart. Wavenumbers are with the slab held still, so by the reduced mass the stretch of a bond to one of its atoms is too low, by up to about half where that atom is much the lighter.", "search": "The learned potential PET-MAD relaxed 112 starts, which were made by docking it at random sites. It then tried 96 changes to the lowest. Another learned potential relaxed 144 more starts. DFT relaxed 5 of the proposed structures. Its state came from none of those searches' starts, but from a second search or a saddle's descent.", "known_errors": ["Against 9 binding energies of H, O and small molecules on Ru, Rh and Ir, derived from measurements, the mean absolute error was 0.33 eV (29% of the mean size) in rev-vdW-DF2, 0.49 (43%) in r²SCAN+rVV10, 0.33 (29%) in optB88-vdW and 0.29 (25%) in RPBE. In rev-vdW-DF2, all of them were too strong. RPBE's error is mostly that of NH₃ and two alkanes, which it binds too weakly or not at all. In rev-vdW-DF2, 7 differences between them of over 0.2 eV (0.61 on average) were 25% off, and 100% had the right sign. So rev-vdW-DF2 missed our pass mark (0.2 eV and 25%, with differences under 50% off and 85% right in sign). Trends between faces are barely tested. No measured case had a halogen, a precursor or a large ligand, or was on Mo or a compound.", "In all 26 whole reactions that were checked against tabulated enthalpies (of metal halides, carbonyls and RuO₄), all four methods put the way from the gaseous precursor to the film too far uphill, by a mean 1.6 to 1.9 eV a molecule (47% to 57% of the mean size). Their spread doesn't show this error, and how it's shared among the steps is unknown.", "A random 75 early fragments were searched again, about three times as hard and from another seed. In rev-vdW-DF2 that found a state over 0.1 eV lower (3% of a mean formation energy) in 6 of them, by at most 0.8 eV. The larger ones among them had had about 50 to 65 starts on PET-MAD, where later ones have 112."], "first_starts_that_became_something_else_on_PET-MAD": {"MoH(CH3C(O)CC(CH3)O)(acac)*": 8, "Mo(CH3C(O)CC(CH3)O)(acac)* + H*": 6, "Mo(acac)* + acac*": 1, "MoO(CH3CCC(CH3)O)(acac)* + H*": 1, "others": 1}, "formation_energy_eV": {"reaction": "Mo(solid) + 10 CH4(g) + 4 H2O(g) → Mo(acac)2* + 17 H2(g)", "rev-vdW-DF2": 4.76, "r²SCAN+rVV10": 5.47, "optB88-vdW": 4.49, "RPBE": 9.93, "range": "5.44 eV, 88% of their mean size (0.98 eV without RPBE)", "signs": "agree"}, "in_rev-vdW-DF2": {"bonded": "Mo to 6 Mo; C to 1 Mo (×5); O to 2 Mo (×2); O to 1 Mo; O to 3 Mo", "bonds_to_the_slab_Å": {"Mo1–Mo(s)": [2.48, 2.6, 2.7, 2.92, 3.06, 3.07], "C6–Mo(s)": [2.42], "O7–Mo(s)": [2.13, 2.18], "C8–Mo(s)": [2.31], "C10–Mo(s)": [2.43], "O15–Mo(s)": [2.09], "C20–Mo(s)": [2.4], "O21–Mo(s)": [2.15, 2.22, 2.3], "C24–Mo(s)": [2.34], "O29–Mo(s)": [2.04, 2.23]}, "own_bonds_Å": {"C2–C6": 1.5, "C6–O7": 1.39, "C6–C8": 1.42, "C8–C10": 1.43, "C10–C11": 1.5, "Mo1–O15": 2.16, "C10–O15": 1.41, "Mo1–C20": 2.53, "C16–C20": 1.52, "C20–O21": 1.42, "Mo1–C22": 2.26, "C20–C22": 1.46, "C22–C24": 1.43, "C24–C25": 1.51, "C24–O29": 1.36}, "bader_charge_e": -2.61, "bader_charges_e": {"Mo1": 0.52, "C2": 0.02, "C6": 0.37, "O7": -1.11, "C8": -0.15, "C10": 0.33, "C11": 0.03, "O15": -1.1, "C16": 0.02, "C20": 0.25, "O21": -1.11, "C22": -0.19, "C24": 0.44, "C25": 0.03, "O29": -1.15}, "work_function_eV": {"clean": 4.46, "with_it": 3.75}, "d_band_centre_of_the_bonded_atoms_when_clean_eV": -0.19, "largest_move_of_a_slab_atom_Å": 0.2, "wavenumbers_cm-1": "72 90 102 103 116 117 127 147 152 155 181 183 188 188 204 221 225 227 242 260 272 278 292 307 328 354 359 403 433 442 452 478 485 508 557 607 618 686 761 772 801 826 837 927 938 984 991 998 1000 1006 1010 1039 1059 1147 1164 1177 1226 1264 1283 1325 1341 1353 1354 1377 1401 1402 1407 1410 1420 1424 1431 1431 1469 2817 2882 2907 2911 2911 2926 2954 2963 2989 3016 3017 3017 3030 3065", "poses_and_their_eV_above_it_on_the_structures_mesh": [["Mo to 6 Mo; C to 1 Mo (×5); O to 2 Mo (×2); O to 1 Mo; O to 3 Mo", 0.0], ["Mo to 6 Mo; C to 1 Mo (×3); H to 1 Mo; C to 2 Mo (×4); O to 1 Mo (×4)", 0.35], ["Mo to 6 Mo; C to 2 Mo; O to 1 Mo (×4); C to 1 Mo (×5); C to 3 Mo; H to 1 Mo", 0.36], ["Mo to 6 Mo; C to 1 Mo (×4); H to 1 Mo (×2); C to 2 Mo (×4); O to 1 Mo (×4)", 0.47], ["Mo to 6 Mo; O to 1 Mo (×4); C to 2 Mo (×4)", 0.51]], "structure_Å": "Mo1 0.00 0.00 0.80; C2 5.66 -2.59 2.55; H3 6.09 -3.31 1.84; H4 5.29 -3.16 3.42; H5 6.46 -1.92 2.89; C6 4.53 -1.82 1.93; O7 3.57 -2.60 1.32; C8 4.18 -0.53 2.41; H9 4.94 -0.01 3.00; C10 3.03 0.22 2.01; C11 2.85 1.62 2.51; H12 2.39 1.61 3.52; H13 3.80 2.16 2.55; H14 2.17 2.18 1.84; O15 1.81 -0.48 1.88; C16 -3.25 0.51 2.44; H17 -4.05 1.06 1.91; H18 -2.62 1.24 2.97; H19 -3.75 -0.13 3.18; C20 -2.41 -0.34 1.49; O21 -3.20 -0.97 0.49; C22 -1.39 -1.08 2.22; H23 -1.07 -0.55 3.14; C24 -1.00 -2.46 2.22; C25 -0.08 -2.97 3.30; H26 0.72 -2.24 3.50; H27 0.37 -3.92 3.00; H28 -0.66 -3.14 4.23; O29 -1.77 -3.42 1.63; Mo(s) -0.40 -0.84 -1.51; Mo(s) 1.99 0.56 -1.46; Mo(s) -2.43 0.79 -0.62; Mo(s) -0.09 2.15 -0.68; Mo(s) 2.05 -1.64 0.17; Mo(s) -0.23 -2.97 0.07; Mo(s) 4.54 -0.18 0.15; Mo(s) 4.11 -3.24 -0.69; Mo(s) -2.80 -2.18 -1.42; Mo(s) -4.93 -0.49 -0.69; Mo(s) -2.68 -4.39 0.10"}, "run_times": ["a search for a fragment's poses with the learned potential PET-MAD (128 atoms): 1,627 s on 16 vCPUs (AMD EPYC).", "relaxations with a learned potential, and not DFT (128 atoms): 35 s on one shared H100.", "rev-vdW-DF2 relaxation of a slab, 6 runs (99 to 128 atoms): 82 to 1,329 s each on 16 vCPUs (AMD EPYC, AMD EPYC 9755, Intel Xeon).", "rev-vdW-DF2 single point on a slab, with a search for lower electronic states, 3 runs (99 to 128 atoms): 57 to 1,391 s each on 16 vCPUs (AMD EPYC, AMD EPYC 9755).", "r²SCAN+rVV10 single point on a slab, with a search for lower electronic states, 2 runs (99 to 128 atoms): 197 to 653 s each on 16 vCPUs (AMD EPYC, AMD EPYC 9755).", "optB88-vdW single point on a slab, with a search for lower electronic states, 2 runs (99 to 128 atoms): 90 to 158 s each on 16 vCPUs (AMD EPYC, AMD EPYC 9755).", "RPBE single point on a slab, with a search for lower electronic states, 2 runs (99 to 128 atoms): 51 to 73 s each on 16 vCPUs (AMD EPYC, Intel Xeon 6975P-C).", "rev-vdW-DF2 force constants of an adsorbate by finite differences in the DFT code, 5 runs (128 atoms): 2,497 to 3,853 s each on 16 vCPUs (AMD EPYC 9755)."]}